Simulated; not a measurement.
{"formula": "ThWO4(TeO3)", "space_group": "P2_1/c", "property": "relaxed structure and formation energy", "method": {"name": "r²SCAN", "program": "our DFT code", "known_error": "On oxides and halides in our tests, it missed measured formation enthalpies by 0.07 eV per atom and volumes by 1% on average. Its competing phases and elements may have used any of our builds. Put on one zero, their energies agreed within 0.13 meV per atom in nine of ten, but about one magnetic run in fifty ended in another state."}, "notes": ["A learned potential took the relaxation's first steps, and DFT finished it. No distortion of lower symmetry was looked for, except any that an order of spins or orbitals brings, so the crystal may be unstable against one.", "The values with spin–orbit coupling rest on a further run, with no atom moved. All the others leave it out. In our tests on ThN and ThTe, the coupling raised the formation energy by 0.01 eV per atom in our DFT code, but by 0.06 and 0.03 in VASP.", "The hull is built from a list of measured and predicted phases of these elements, in the same method. Most of those were relaxed by a learned potential and then loosely by DFT, which in a few left the potential's cell as it was.", "In our tests the cohesive energies of 22 transition metals missed by 0.4 eV per atom on average, and a compound carries its elements' errors in proportion.", "In our tests the cohesive energies of Th to Cm missed by up to 1 eV per atom.", "A label such as O1 counts that element's sites, in the structure's order.", "The formation energy is relative to fcc Th, bcc W, trigonal Te and O₂ molecules.", "Our list of phases has no other structure of this formula, so none was compared.", "Thorium has no stable isotope, so this crystal is radioactive.", "In a wide-gap oxide of Ti, V, Nb, Ta, Mo or W, the gap in r²SCAN is typically 0 to 15% below the measured edge of absorption, by our tests."], "structure": {"cell": {"a": 4.129, "b": 8.567, "c": 15.392, "beta": 92.88}, "sites": [["Th", "4e", 0.0037, 0.1373, 0.2752], ["W", "4e", 0.1046, 0.151, 0.5548], ["Te", "4e", 0.4167, 0.575, 0.6074], ["O", "4e", 0.003, 0.0868, 0.4357], ["O", "4e", 0.0078, 0.096, 0.848], ["O", "4e", 0.0281, 0.1477, 0.0405], ["O", "4e", 0.0374, 0.1366, 0.6758], ["O", "4e", 0.4726, 0.6458, 0.9449], ["O", "4e", 0.4909, 0.7333, 0.1688], ["O", "4e", 0.4934, 0.0699, 0.1991]], "relaxed_in": "r²SCAN", "before_relaxation": {"source": "a measured one from the Crystallography Open Database", "space_group": "P2_1/c", "cell": {"a": 4.125, "b": 8.512, "c": 15.364, "beta": 92.6}, "sites": [["Th", "4e", 0.0039, 0.1351, 0.2751], ["W", "4e", 0.1036, 0.1519, 0.5544], ["Te", "4e", 0.4203, 0.5763, 0.6077], ["O", "4e", 0.001, 0.0857, 0.4344], ["O", "4e", 0.003, 0.0952, 0.8483], ["O", "4e", 0.023, 0.1441, 0.0391], ["O", "4e", 0.029, 0.1387, 0.6755], ["O", "4e", 0.481, 0.6467, 0.9457], ["O", "4e", 0.495, 0.7321, 0.1685], ["O", "4e", 0.497, 0.0664, 0.1994]]}}, "values": {"formation_energy_eV_per_atom": -2.526, "energy_above_hull_meV_per_atom": 0, "cohesive_energy_eV_per_atom": 6.13, "band_gap_eV": 3.74, "gap_is_direct": true, "least_direct_gap_eV": 3.74, "density_g_per_cm3": 8.01, "volume_Å3_per_atom": 13.59, "magnetic_order": "none", "formation_energy_with_spin_orbit_eV_per_atom": -2.515, "band_gap_with_spin_orbit_eV": 3.68, "least_direct_gap_with_spin_orbit_eV": 3.68, "dimensions_of_bonding": 3, "is_polar": false, "nearest_neighbours_Å": {"W–O": 1.75, "Te–O": 1.89, "Th–O": 2.36}, "neighbours": {"Th": "9 O at 2.36 to 2.75 Å [1 more O at 3.62 Å]", "W": "6 O (5 at 1.75 to 2.09 and 1 at 2.38 Å) [WO₆ octahedron, uneven bonds, angles 76 to 101°]", "Te": "4 O (3 at 1.89 to 1.92 and 1 at 2.45 Å) [distorted TeO₃ trigonal pyramid]", "O1": "2 W at 1.94 and 2.09 Å (104° apart) and 1 Th at 2.51 Å", "O2": "2 Te at 1.92 and 2.45 Å and 2 Th at 2.54 and 2.75 Å", "O3": "1 W at 1.77 Å", "O4": "1 W at 1.90 Å and 2 Th at 2.47 and 2.48 Å", "O5": "2 W at 1.75 and 2.38 Å (177° apart)", "O6 and O7": "1 Te at 1.89 to 1.91 Å and 2 Th at 2.36 to 2.46 Å"}, "shortest_distances_of_other_pairs_Å": {"W–W": 3.18, "Th–W": 3.64}, "lowest_mixture_of_other_formulas": [{"formula": "ThWO3(TeO3)2", "space_group": "I4_1/a", "share_of_atoms": 0.65, "formation_energy_eV_per_atom": -2.196}, {"formula": "WO3", "space_group": "Pbcn", "share_of_atoms": 0.2, "formation_energy_eV_per_atom": -2.313, "structure_is_from": "the Materials Project"}, {"formula": "ThO2", "space_group": "Fm-3m", "share_of_atoms": 0.15, "formation_energy_eV_per_atom": -4.194, "structure_is_from": "the Materials Project"}], "energy_above_that_mixture_meV_per_atom": -7}, "measured": ["Measured at an unlisted temperature: a = 4.125 Å, b = 8.512 Å, c = 15.364 Å and β = 92.60° (Xiao et al., Inorganic Chemistry, 2015; COD 1520061). The relaxed volume is 0.9% larger. In the measured cell, the relaxed fractional coordinates put every atom within 0.05 Å of its measured place.", "Measured: volume 13.47 Å³/atom (293 K, diffraction)."], "notes_on_the_results": {"notes": ["Through its 9 O, Th shares edges with 4 Th, 1 W and 4 Te, and corners with 2 W. Through its 6 O, W shares edges with 1 Th and 1 W, and corners with 2 Th and 2 W (W–O–W 177°). Through its 4 O, Te shares edges with 4 Th, and corners with 2 Te (Te–O–Te 141°).", "The relaxed crystal is itself among the listed phases, one from the Materials Project, and the Materials Project or the COD lists a sample in its space group.", "No moments survive from a start with parallel spins.", "The band gap is direct, at Γ."]}, "run_times": {"relaxation_and_ground_state": ["The learned potential PET-MAD, first guess at the structure, which DFT may not use (40 atoms): 12 s on 4 vCPUs (AMD EPYC).", "Our DFT code, r²SCAN single point, 2 runs (40 atoms): 20 s (20 k-points, spin-polarised) and 21 s (80 k-points) on 16 vCPUs (AMD EPYC).", "Our DFT code, r²SCAN single point (40 atoms, 12 k-points): 18 s on 4 vCPUs (AMD EPYC).", "Our DFT code, r²SCAN relaxation (40 atoms, 20 k-points, 9 steps): 25 s on 16 vCPUs (AMD EPYC).", "Our DFT code, r²SCAN single point with band energies, 2 runs (40 atoms, 16 k-points): 10 s (bands at 5 k-points) and 27 s (bands at 52 k-points) on 16 vCPUs (AMD EPYC).", "Our DFT code, r²SCAN+SOC single point with band energies (40 atoms, 12 k-points, bands at 11 k-points): 34 s on 16 vCPUs (AMD EPYC).", "Together these used 39 vCPU-minutes."]}}